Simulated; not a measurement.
{"formula": "SnSe2", "space_group": "I-42d", "property": "Raman spectrum", "method": {"name": "harmonic modes at Γ, from force constants by displacements in r²SCAN+rVV10, and Born charges and Raman tensors by perturbation theory in r²SCAN, with Placzek's formula for a powder's areas at 532 nm and 300 K, off resonance", "program": "The DFT code, with our own scripts for the modes, their symmetries and their areas", "known_error": "In our tests on 40 insulators, half of 110 measured Raman lines were met within 1.4%, and nine in ten within 7%; the line of largest area was the one that is measured strongest in 8 of 10 crystals (whose spectra we took from memory), and no efficiency was set against a measured one."}, "notes": ["Strongest means of largest area. Widths aren't calculated, and a narrow line may stand taller.", "Only a few kinds of bond are examined in naming a mode's motion, so it may also stretch others.", "Stability away from Γ wasn't calculated.", "The values leave out spin–orbit coupling.", "The remaining notes are on the crystal's structure and ground state.", "The gap in r²SCAN+rVV10 is typically 20 to 30% too narrow, by our tests."], "caution": "Some of these results are doubtful; see the notes after them.", "structure": {"cell": {"a": 5.818, "c": 10.801}, "sites": [["Sn", "4a", 0, 0, 0], ["Se", "8d", 0.2739, 0.25, 0.125]], "relaxed_in": "r²SCAN+rVV10", "starting_structure": "a calculated one from the Alexandria database"}, "values": {"lines_allowed_by_symmetry": 9, "strongest_line_cm-1": 172, "strongest_line_percent_of_area": 77, "strongest_line_efficiency_1e-9_per_cm_per_sr": 12000, "total_efficiency_1e-9_per_cm_per_sr": 16000, "lines": [{"frequency_cm-1": 45, "symmetry": "E", "area_percent_of_strongest": null, "kinetic_energy_and_motion": "Se 90%"}, {"frequency_cm-1": 81, "symmetry": "B2", "area_percent_of_strongest": 9, "kinetic_energy_and_motion": "Se 75%, Sn 25%"}, {"frequency_cm-1": 86, "symmetry": "E", "area_percent_of_strongest": 11, "kinetic_energy_and_motion": "Sn 56%, Se 44%"}, {"frequency_cm-1": 121, "symmetry": "B1", "area_percent_of_strongest": 2, "kinetic_energy_and_motion": "Sn 57%, Se 43%"}, {"frequency_cm-1": 172, "symmetry": "A1", "area_percent_of_strongest": 100, "kinetic_energy_and_motion": "Se 100%"}, {"frequency_cm-1": 217, "symmetry": "B2", "area_percent_of_strongest": 2, "kinetic_energy_and_motion": "Se 68%, Sn 32%; stretches Sn–Se"}, {"frequency_cm-1": 226, "symmetry": "E", "area_percent_of_strongest": 2, "kinetic_energy_and_motion": "Se 58%, Sn 42%; stretches Sn–Se"}, {"frequency_cm-1": 229, "symmetry": "B1", "area_percent_of_strongest": "<1", "kinetic_energy_and_motion": "Se 57%, Sn 43%; stretches Sn–Se"}, {"frequency_cm-1": 244, "symmetry": "E", "area_percent_of_strongest": 2, "kinetic_energy_and_motion": "Se 51%, Sn 49%; stretches Sn–Se"}], "optical_modes_by_where_symmetry_allows_them": {"Raman": "A1 + 2B1", "Raman and infrared": "2B2 + 4E", "neither Raman nor infrared": "2A2"}, "mean_electronic_permittivity": 6.97}, "measured": ["Measured on SnSe2 (P-3m1): electronic permittivity 9.4 (along c).", "Measured on SnSe2 (P-3m1): electronic permittivity 10.7 (in the basal plane).", "Measured on SnSe2 (P-3m1): electronic permittivity 10.7 (in the basal plane, infrared reflectivity)."], "ground_state": {"method": "r²SCAN+rVV10", "program": "dft", "energy_above_hull_meV_per_atom": 67, "magnetic_order": "none"}, "notes_on_the_results": {"notes": ["Its lines under 50 cm⁻¹ aren't counted among the strongest, in the shares or in the efficiencies. They lie close to the laser's own line, and their areas go nearly as the inverse square of an unsure frequency. As calculated, and in percent of the strongest line above 50 cm⁻¹, the area is 80 at 45 cm⁻¹.", "In the vibration at 172 cm⁻¹, with the largest move of an atom taken as 0.1 Å, the first-order changes of length include +0.06 Å for Sn–Se (2.55 Å long).", "With a least direct gap of only 1.49 eV in r²SCAN+rVV10, the Raman strengths are rough, and in our test a gap of 1.2 eV gave ZnO the wrong strongest line. They grow fast as a gap narrows, so any error in the gap shows in them, and a laser of 2.33 eV that is near the real gap, or above it, gives other strengths, by resonance.", "Polar modes are given at their transverse frequencies, with only the Raman area that is scattered within about 15 cm⁻¹ of those. Their longitudinal and oblique waves scatter at other frequencies, up to 253 cm⁻¹, and are left out of the lines, the total and the shares.", "The remaining notes are on the crystal's structure and ground state.", "The crystal lies 67 meV per atom above another structure of this formula, a measured one (COD 1548807) in space group P-3m1."]}, "run_times": {"this_property": ["r²SCAN+rVV10 finite-difference Γ-point phonons with their ground state (6 atoms, 147 k-points): 69 s on 16 vCPUs (Intel Xeon).", "r²SCAN DFPT permittivity and Born charges with their ground state (6 atoms, 147 k-points, further k-points of its own for the field's response): 20 s on 16 vCPUs (AMD EPYC).", "r²SCAN DFPT Raman tensors and χ⁽²⁾ with their ground state (6 atoms, 4×4×4 k-mesh, 7×7×7 k-mesh for the density and further k-points of its own for the field's response): 2.0 min on 16 vCPUs (AMD EPYC).", "Together these used 55 vCPU-minutes."]}}